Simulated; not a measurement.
{"formula": "BaSr2Zn2", "space_group": "P4/mbm", "property": "electric field gradients and quadrupole couplings", "method": {"name": "r²SCAN", "program": "dft", "known_error": "In our tests on 74 crystals, 83 quadrupole couplings of various elements lay typically 10% from the measured ones, and within 25% four times in five, though small ones can be far off."}, "notes": ["The gradients are for atoms at rest. Vzz is the tensor's principal value of largest size. A coupling is the size of eQVzz/h, for the isotope's tabulated quadrupole moment Q (Stone, IAEA, INDC(NDS)-0833, 2021)."], "caution": "Some of these results are doubtful; see the notes after them.", "values": {"sites": {"Ba": {"Vzz_1e21_V_per_m2": 4.44, "asymmetry": 0.0, "isotope": "137Ba", "quadrupole_coupling_size_MHz": 25.3, "highest_NQR_line_MHz": 12.7}, "Sr": {"Vzz_1e21_V_per_m2": 3.37, "asymmetry": 0.12, "isotope": "87Sr", "quadrupole_coupling_size_MHz": 24.9, "highest_NQR_line_MHz": 4.14}, "Zn": {"Vzz_1e21_V_per_m2": -2.79, "asymmetry": 0.68, "Vzz_axis": "along c", "isotope": "67Zn", "quadrupole_coupling_size_MHz": 8.24, "highest_NQR_line_MHz": 2.3}}}, "structure": {"cell": {"a": 8.34, "c": 5.25}, "sites": [["Ba", "2a", 0, 0, 0], ["Sr", "4h", 0.1671, 0.6671, 0.5], ["Zn", "4g", 0.3944, 0.8944, 0]], "relaxed_in": "r²SCAN", "starting_structure": "a calculated one from the Alexandria database"}, "ground_state": {"method": "r²SCAN", "program": "dft", "energy_above_hull_meV_per_atom": 31, "magnetic_order": "none"}, "notes_on_the_results": {"notes": ["At Ba and Sr, a coarser mesh of k-points may change the gradient by up to a quarter, or by 0.04 × 10²¹ V/m² where it is small."]}, "run_times": {"this_property": ["r²SCAN single point with electric field gradients, 2 runs (10 atoms): 11 s (504 k-points) and 15 s (1,078 k-points) on 16 vCPUs (AMD EPYC)."]}}